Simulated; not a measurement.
{"formula": "CoTiF6", "space_group": "C2/m", "property": "refractive index and optical absorption", "method": {"name": "r²SCAN+U by independent particles, moved to HSE06's gap, without excitons, local fields, phonons or spin–orbit coupling", "program": "dft", "known_error": "We have no test on magnets, and in our tests on 54 other crystals with direct gaps over 1.2 eV, it missed the refractive index measured below the gap by 3% on average."}, "notes": ["In a magnet one shift for all transitions is crude, and those within an ion's own shell, which colour many such crystals, are missing.", "The onsets share the error of HSE06's gap. In our tests on 44 magnetic insulators of 3d metals, HSE06 missed the measured gap, mostly an edge of absorption, by 0.7 eV on average, and was usually too wide.", "The remaining notes are on the crystal's structure and ground state.", "In our tests on five chlorides and bromides, the gap in r²SCAN with a U was up to 1.5 eV too narrow. We have tested no fluoride, whose gap may be several eV too narrow.", "r²SCAN+U can choose the wrong magnetic order, or give one to a crystal that really has none."], "values": {"refractive_index_at_long_wavelengths": 1.59, "electronic_permittivity": 2.53, "refractive_index_at_589_nm": 1.62, "refractive_index_at_589_nm_by_polarisation": {"at 20° from a": 1.61, "at 14° from c": 1.62, "along b": 1.63}, "birefringence_at_long_wavelengths": 0.011, "birefringence_at_589_nm": 0.014, "abbe_number": 26, "onset_of_direct_absorption_at_1_per_μm_eV": 3.95, "onset_above_band_gap_eV": 0.11, "onset_of_direct_absorption_at_10_per_μm_eV": 4.04, "direct_absorption_at_589_nm_per_μm": 0, "efficiency_of_an_ideal_solar_cell_0.5_μm_thick_by_direct_absorption_percent": 0.0}, "structure": {"cell": {"a": 9.148, "b": 5.543, "c": 5.275, "beta": 124.35}, "sites": [["Co", "2a", 0, 0, 0], ["Ti", "2d", 0, 0.5, 0.5], ["F", "4i", 0.2616, 0, 0.1667], ["F", "8j", 0.0492, 0.2611, 0.3074]], "relaxed_in": "r²SCAN+U (U = 2.3 eV on Co and 1.4 eV on Ti)", "starting_structure": "a calculated one from the Alexandria database"}, "ground_state": {"method": "r²SCAN+U", "program": "dft", "energy_above_hull_meV_per_atom": 0, "magnetic_order": "antiferromagnetic"}, "notes_on_the_results": {"notes": ["Every transition is moved up by 0.91 eV, which makes the least direct gap 3.92 eV, as in HSE06. The band gap in HSE06 is 3.84 eV, and without phonons nothing is absorbed between the two.", "The transition across r²SCAN+U's least direct gap is forbidden or nearly so: its Kane energy 2|p|²/m is under 0.01 eV. The first transition at that point whose mean Kane energy is 1 eV or more lies 3.04 eV higher.", "Some polarisation reaches 1 per μm at 3.93 eV, and at 4.02 eV all of them do, a spread of 0.10 eV. The first polarisation lies along b and the last at 3° from a, 90° apart.", "Up to 11 eV, the mean ε₂, smoothed, has 7 peaks, of which the lowest in energy and the most prominent are 1.6 at 4.1 eV, 0.91 at 5.3 eV, 5.4 at 7.0 eV and 2.5 at 10.7 eV."]}, "run_times": {"this_property": ["HSE06 single point with band energies (16 atoms, 32 k-points, bands at 1 k-point, spin-polarised): 50 s on 16 vCPUs (AMD EPYC).", "r²SCAN+U single point with independent-particle optics, 2 runs (16 atoms, 192 k-points, spin-polarised): 28 s (1 k-point for the optics, 46 empty bands) and 15 min (68 empty bands) on 16 vCPUs (AMD EPYC).", "Together these used 4.4 vCPU-hours."]}}